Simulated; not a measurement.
{"formula": "CaAgIn", "space_group": "Pnma", "property": "Bader charges", "method": {"name": "r²SCAN, with Bader's analysis of the density", "program": "our DFT code", "known_error": "In our tests on over 100 crystals, our DFT code's and VASP's mean charges of an element differed by 0.01 e in the median, and by about 0.3 e at most, in perchlorates, where our DFT code's match a calculation with all the electrons."}, "notes": ["A Bader charge is not an oxidation state: in a salt it's usually smaller, and in an alloy it also counts how the atoms share the space.", "Our own script averages the atoms' charges, and gives any maximum of the density on a bond between two like atoms of a non-metal or metalloid to those atoms.", "Electrons between the atoms, as in an electride, count as an atom's unless the density has a maximum there."], "structure": {"cell": {"a": 7.427, "b": 4.68, "c": 8.475}, "sites": [["Ca", "4c", 0.0242, 0.25, 0.1862], ["Ag", "4c", 0.2761, 0.25, 0.8781], ["In", "4c", 0.159, 0.25, 0.5609]], "relaxed_in": "r²SCAN", "starting_structure": "a calculated one from the Open Quantum Materials Database"}, "values": {"mean_charges_e": {"Ca": 1.38, "Ag": -1.01, "In": -0.38}, "mean_basin_volumes_Å3": {"Ca": 15.3, "Ag": 29.1, "In": 29.2}}, "ground_state": {"method": "r²SCAN", "program": "our DFT code", "energy_above_hull_meV_per_atom": 0, "magnetic_order": "none"}, "run_times": {"this_property": ["Our DFT code, r²SCAN single point with Bader charges (12 atoms, 320 k-points): 20 s on 16 vCPUs (Intel Xeon)."]}}